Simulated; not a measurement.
{"formula": "YCoAl", "space_group": "Pnma", "property": "orbital make-up of the electronic states", "method": {"name": "r²SCAN, with Löwdin's projections of the states", "program": "our DFT code", "known_error": "In our tests on 61 crystals, our DFT code and VASP agreed within 0.05 eV on a centre and 1 point on a share nine times in ten, but another choice of orbitals often changes a share by 10 to 60% of itself, and typically moves a centre by 0.1 eV, or by 0.3 for an early metal's d and 0.7 for a metal's p."}, "notes": ["Our DFT code projects the states on free atoms' orbitals, made orthogonal by Löwdin's method, and our own script averages over energy, so counts and shares are approximate.", "A shell's centre is the mean energy of the middle 80% of its filled states, over all its element's atoms, and its marks are the means around their 10% and 90% points. Its count includes its share of the bonds, so a formally empty shell has one too.", "Energies are from the Fermi level, and states are counted down to −12 eV, or −17 for Y 4d and Al 3p. A shell may have gaps between its marks, so its centre is a mean and needn't be a level. Weight in a distant band can pull a mark far out, and the centre too.", "Densities of states are of both spins, and are converged to about 5%, except beside narrow peaks and in dips. Those at the Fermi level are averaged over about 0.1 eV, so beside a steep edge they take in its tail.", "The rest of the states lies in shells that aren't named, such as most elements' outer s, or in no orbital, as between the atoms. Most metals' empty p shells aren't projected on, so their neighbours' counts and shares take in part of that weight.", "The d shell of Y is wide enough to take in part of the neighbours' states, so its weight in the filled states and at the Fermi level can be too high.", "The remaining notes are on the crystal's structure and ground state.", "r²SCAN puts the magnetic metals Cr, Fe and Co too low in energy beside many of their compounds, so one that has been made can seem unstable, most of all where that element is among its competing phases."], "caution": "The crystal's structure or ground state is in some doubt; see the notes after the results.", "structure": {"cell": {"a": 6.736, "b": 4.056, "c": 7.885}, "sites": [["Y", "4c", 0.0311, 0.25, 0.1766], ["Co", "4c", 0.2719, 0.25, 0.8698], ["Al", "4c", 0.1362, 0.25, 0.5533]], "relaxed_in": "r²SCAN", "starting_structure": "a calculated one from the Open Quantum Materials Database"}, "values": {"filled_shells": {"Y 4d": {"electrons_per_atom": 2.2, "centre_eV": -2.05, "lower_mark_eV": -4.9, "upper_mark_eV": -0.4}, "Co 3d": {"electrons_per_atom": 8.0, "centre_eV": -1.54, "lower_mark_eV": -2.6, "upper_mark_eV": -0.6}, "Al 3p": {"electrons_per_atom": 2.3, "centre_eV": -2.65, "lower_mark_eV": -5.5, "upper_mark_eV": -0.5}}, "states_at_the_fermi_level_per_eV_per_atom": 0.41, "mean_states_per_eV_per_atom_in_ranges_from_the_fermi_level": {"−1.5 to 0 eV": 1.22, "−0.3 to 0 eV": 0.68, "0 to 0.3 eV": 0.43, "0 to 1.5 eV": 0.63}, "shares_at_the_fermi_level_percent": {"Co 3d": 41, "Y 4d": 28, "Al 3p": 21, "the rest": 10}, "states_at_the_fermi_level_per_eV_per_atom_of_its_element": {"Y 4d": 0.34, "Co 3d": 0.51, "Al 3p": 0.26}}, "ground_state": {"method": "r²SCAN", "program": "our DFT code", "energy_above_hull_meV_per_atom": 37, "magnetic_order": "antiferromagnetic"}, "notes_on_the_results": {"notes": ["Within 1.5 eV of the Fermi level the density of states, per eV and atom and averaged over about 0.1 eV, is highest (1.74) at −1.00 eV. It stays above half of that from −2.68 to −0.23 eV, which reaches beyond those 1.5 eV. Within 1.5 eV of the Fermi level it is lowest (0.38) at +0.10 eV.", "The remaining notes are on the crystal's structure and ground state.", "Another structure of this formula, one built by analogy with a form of YCoGa, in space group Pnma too but with its atoms arranged differently, lies 32 meV per atom below the crystal.", "Only some starts reach its moments, and DFT often gives such a metal moments that the real one lacks, so this one's may not be real.", "In its magnetic order, a distortion shifts atoms by up to 0.01 Å, which is averaged out in the structure that is given."]}, "run_times": {"this_property": ["Our DFT code, r²SCAN single point with density of states (24 atoms, 150 k-points, 720-point k-mesh for the density of states, spin-polarised): 2.6 min on 16 vCPUs (AMD EPYC)."]}}